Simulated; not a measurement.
{"formula": "Sr2SnO4", "space_group": "I4/mmm", "property": "Raman spectrum", "method": {"name": "harmonic modes at Γ, from force constants, Born charges and Raman tensors by perturbation theory in r²SCAN, with Placzek's formula for a powder's areas at 532 nm and 300 K, off resonance", "program": "The DFT code, with our own scripts for the modes, their symmetries and their areas", "known_error": "In our tests on 40 insulators, half of 110 measured Raman lines were met within 1.4%, and nine in ten within 7%; the line of largest area was the one that is measured strongest in 8 of 10 crystals (whose spectra we took from memory), and no efficiency was set against a measured one."}, "notes": ["Strongest means of largest area. Widths aren't calculated, and a narrow line may stand taller.", "Only a few kinds of bond are examined in naming a mode's motion, so it may also stretch others.", "Wavevectors q are in the reciprocal axes of the conventional cell.", "The values leave out spin–orbit coupling.", "The remaining notes are on the crystal's structure and ground state.", "The gap in r²SCAN is typically 20 to 30% too narrow, by our tests."], "caution": "Some of these results are doubtful; see the notes after them.", "values": {"lines_allowed_by_symmetry": 4, "strongest_line_cm-1": 583, "strongest_line_percent_of_area": 82, "strongest_line_efficiency_1e-9_per_cm_per_sr": 100, "total_efficiency_1e-9_per_cm_per_sr": 120, "lines": [{"frequency_cm-1": 91, "symmetry": "Eg", "area_percent_of_strongest": 13, "kinetic_energy_and_motion": "Sr 96%"}, {"frequency_cm-1": 207, "symmetry": "A1g", "area_percent_of_strongest": 5, "kinetic_energy_and_motion": "Sr 100%"}, {"frequency_cm-1": 236, "symmetry": "Eg", "area_percent_of_strongest": 4, "kinetic_energy_and_motion": "O 96%"}, {"frequency_cm-1": 583, "symmetry": "A1g", "area_percent_of_strongest": 100, "kinetic_energy_and_motion": "O 100%; stretches Sn–O"}], "optical_modes_by_where_symmetry_allows_them": {"Raman": "2A1g + 2Eg", "infrared": "3A2u + 4Eu", "neither Raman nor infrared": "B2u"}, "mean_electronic_permittivity": 3.63}, "structure": {"cell": {"a": 4.057, "c": 12.622}, "sites": [["Sr", "4e", 0, 0, 0.3537], ["Sn", "2a", 0, 0, 0], ["O", "4c", 0, 0.5, 0], ["O", "4e", 0, 0, 0.1633]], "relaxed_in": "r²SCAN", "starting_structure": "a calculated one from the Materials Project"}, "ground_state": {"method": "r²SCAN", "program": "dft", "energy_above_hull_meV_per_atom": 6, "magnetic_order": "none"}, "notes_on_the_results": {"notes": ["In the vibration at 583 cm⁻¹, with the largest move of an atom taken as 0.1 Å, the first-order changes of length include 0.00 to +0.10 Å for Sn–O (2.03 to 2.06 Å long, and changing most at 2.06) and −0.10 to +0.01 Å for Sr–O (2.40 to 2.88 Å long, and changing most at 2.40).", "For the three strongest lines, the sites with at least 15% of the kinetic energy are: O2 (100%) in the A1g line at 583 cm⁻¹; Sr (96%) in the Eg line at 91 cm⁻¹; Sr (100%) in the A1g line at 207 cm⁻¹. An element's sites are numbered in the structure's order.", "Its harmonic spectrum, by frozen waves, has a mode of 95i cm⁻¹ at q = (1/2, 1/2, 0), so the crystal may distort at 0 K, and all of this is for the undistorted structure.", "The remaining notes are on the crystal's structure and ground state.", "The crystal lies 6 meV per atom above another structure of this formula, one from the Materials Project in space group P4_2/ncm."]}, "run_times": {"this_property": ["r²SCAN DFPT Γ-point phonons, permittivity and Born charges with their ground state (7 atoms, 100 k-points, further k-points of its own for the field's response): 16 s on 4 vCPUs (AMD EPYC).", "r²SCAN DFPT Raman tensors and χ⁽²⁾ with their ground state (7 atoms, 4×4×4 k-mesh, 6×6×6 k-mesh for the density and further k-points of its own for the field's response): 19 s on 16 vCPUs (AMD EPYC).", "Together these used 6.1 vCPU-minutes."]}}